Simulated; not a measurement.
{"formula": "Zr3FePd12", "space_group": "P4/mmm", "property": "orbital make-up of the electronic states", "method": {"name": "r²SCAN, with Löwdin's projections of the states", "program": "our DFT code", "known_error": "In our tests on 61 crystals, our DFT code and VASP agreed within 0.05 eV on a centre and 1 point on a share nine times in ten, but another choice of orbitals often changes a share by 10 to 60% of itself, and typically moves a centre by 0.1 eV, or by 0.3 for an early metal's d and 0.7 for a metal's p."}, "notes": ["Our DFT code projects the states on free atoms' orbitals, made orthogonal by Löwdin's method, and our own script averages over energy, so counts and shares are approximate.", "A shell's centre is the mean energy of the middle 80% of its filled states, over all its element's atoms, and its marks are the means around their 10% and 90% points. Its count includes its share of the bonds, so a formally empty shell has one too.", "Energies are from the Fermi level, and states are counted down to −12 eV, or −17 for Zr 4d. A shell may have gaps between its marks, so its centre is a mean and needn't be a level. Weight in a distant band can pull a mark far out, and the centre too.", "Densities of states are of both spins, and are converged to about 5%, except beside narrow peaks and in dips. Those at the Fermi level are averaged over about 0.1 eV, so beside a steep edge they take in its tail.", "The rest of the states lies in shells that aren't named, such as most elements' outer s, or in no orbital, as between the atoms. Most metals' empty p shells aren't projected on, so their neighbours' counts and shares take in part of that weight.", "The remaining notes are on the crystal's structure and ground state.", "r²SCAN can give a metal moments that are too large, or that the real one lacks, and can choose the wrong order."], "structure": {"cell": {"a": 3.974, "c": 15.814}, "sites": [["Zr", "1a", 0, 0, 0], ["Zr", "2g", 0, 0, 0.2575], ["Fe", "1b", 0, 0, 0.5], ["Pd", "1c", 0.5, 0.5, 0], ["Pd", "1d", 0.5, 0.5, 0.5], ["Pd", "2h", 0.5, 0.5, 0.2525], ["Pd", "4i", 0, 0.5, 0.1263], ["Pd", "4i", 0, 0.5, 0.38]], "relaxed_in": "r²SCAN", "starting_structure": "a calculated one from the Alexandria database"}, "values": {"filled_shells": {"Zr 4d": {"electrons_per_atom": 2.8, "centre_eV": -3.39, "lower_mark_eV": -5.4, "upper_mark_eV": -0.9}, "Fe 3d": {"electrons_per_atom": 6.3, "centre_eV": -4.32, "lower_mark_eV": -5.6, "upper_mark_eV": -1.4}, "Pd 4d": {"electrons_per_atom": 9.3, "centre_eV": -3.32, "lower_mark_eV": -5.1, "upper_mark_eV": -1.4}}, "states_at_the_fermi_level_per_eV_per_atom": 0.11, "mean_states_per_eV_per_atom_in_ranges_from_the_fermi_level": {"−1.5 to 0 eV": 0.7, "−0.3 to 0 eV": 0.13, "0 to 0.3 eV": 0.17, "0 to 1.5 eV": 0.72}, "shares_at_the_fermi_level_percent": {"Fe 3d": 25, "Zr 4d": 21, "Pd 4d": 16, "the rest": 38}, "states_at_the_fermi_level_per_eV_per_atom_of_its_element": {"Zr 4d": 0.12, "Fe 3d": 0.43, "Pd 4d": 0.023}}, "ground_state": {"method": "r²SCAN", "program": "our DFT code", "energy_above_hull_meV_per_atom": 0, "magnetic_order": "antiferromagnetic"}, "notes_on_the_results": {"notes": ["Within 1.5 eV of the Fermi level the density of states, per eV and atom and averaged over about 0.1 eV, is highest (1.76) at +1.30 eV. Within 1.5 eV of the Fermi level it is lowest (0.10) at −0.05 eV."]}, "run_times": {"this_property": ["Our DFT code, r²SCAN single point with density of states (32 atoms, 225 k-points, 1,377-point k-mesh for the density of states, spin-polarised): 6.9 min on 16 vCPUs (AMD EPYC)."]}}